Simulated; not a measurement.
{"subject": "Segregation of Sc to the coincidence interface of Cu(111) with N-terminated TiN(111)", "series": ["Guests at the coincidence interface of Cu(111) with N-terminated TiN(111), in which the guest changes", "Sc at the interfaces of Cu (fcc), in which the other material or the faces that meet changes"], "method": "Plane-wave PAW r²SCAN, at a cutoff of 510 eV, with no spin–orbit coupling, zero-point energy or entropy. The periodic cell has 147 sites and one guest for every 0.66 nm² of the interface, 8.8 Å from its images. Its size is fixed, and its second interface, whose atoms are held, is 14.0 Å away across the Cu. The learned potential PET-MAD proposed forms at the interface from 19 starts. r²SCAN relaxed 3 of those forms, mostly the likeliest to be lowest. The perfect crystal, in a cell of 108 sites, was searched likewise. The starts had the guest both on sites and in holes, and an atom that it replaces goes to the perfect crystal. A guest beside a vacancy wasn't tried, and a large one may lie lower there. Nor was it tried on the sites of the TiN or inside that, where it may lie lower. Relaxations ran to 0.015 eV/Å, looser than the program's default, on 6 k-points with a Gaussian smearing of 0.25 eV. Each energy is a single point on 36 k-points, at a smearing of 0.15 eV, with a search for lower electronic states, extrapolated to no smearing. In those the program solves a few k-points and interpolates to the rest, which isn't its default, and the search's trials take a coarser mesh. The other cells' meshes are about as dense. The other methods are such single points on r²SCAN's lowest structures, scaled to their own volume of Cu: PBEsol (480 eV, lengths × 0.9964) and RPBE (480 eV, lengths × 1.0269). Neighbours are an element's atoms up to 1.25 times as far as its nearest. A segregation energy is a form's energy less that of the guest's lowest form in the perfect crystal, so a negative one means that the interface binds it. Whether the guest would dissolve or precipitate isn't tested.", "known_errors": "In our tests on 6 cases at interfaces, twice the area moved the lowest segregation energy by 0.04 eV on average (8% of the mean size, and at most 0.11 eV), and the change in the work of separation by 0.07 eV on average (8% of the mean size, and at most 0.18 eV). Harder searches on other potentials found a form over 0.05 eV lower, in the bulk or at the interface, in none of 20 random cases, and on the faces in 4 of 20. None of those tests had a compound wire or SiO2. ", "lab_check": "Too few measurements could be compared to pass or fail our segregation energies at interfaces. Against the only one, a loosely measured enthalpy at Al's interface with Al₂O₃, r²SCAN bound the guest too weakly, by 57% of the measured size.", "clean_interface": {"method": "r²SCAN", "surface_cells_of_wire_and_partner": [4, 3], "angle_between_their_shortest_lattice_vectors_deg": 30.0, "wire_strain_percent": 0, "partner_principal_strains_percent": [-2.4, -2.4], "wire_thickness_A": 14.0, "partner_thickness_A": 8.9, "wire_atoms_in_a_full_layer": 12, "wire_atoms_added_at_the_interface": 0, "wires_outer_layers": [{"atoms": 12, "spacing_from_the_partners_first_layer_A": 1.69}], "pairs_across_the_interface": {"Cu-N": {"shortest_A": 1.9, "within_2.44_A": {"pairs_per_nm2": 31.6, "mean_A": 2.13}}, "Cu-Ti": {"shortest_A": 2.81, "within_3.5_A": {"pairs_per_nm2": 27.1, "mean_A": 3.06}}}, "work_of_separation_J_m2": 2.07, "work_of_parting_one_layer_within_the_wire_J_m2": 3.47, "found_by": "learned potentials' searches over translations and the number of the wire's atoms, with the lowest forms relaxed in r²SCAN. The orientation and termination were chosen, and the interface was kept sharp."}, "doubts": ["Some of these results are doubtful; see the notes after them."], "in_the_perfect_crystal": [{"form": "in place of Cu", "r²SCAN": {"site_without_the_guest": {"neighbours": "12 Cu at a mean 2.53 Å", "Voronoi_volume_A3": 11.4}, "guest_to_neighbours_A": {"Cu": [2.61, 2.61, 2.61, 2.61, 2.61, 2.61, 2.62, 2.62, 2.62, 2.62, 2.62, 2.62]}, "guest_Voronoi_volume_A3": 12.6, "largest_move_of_the_host_A": 0.09, "guest_Bader_charge_e": 1.51}}], "at_the_interface": [{"form": "in place of Cu, 0.5 Å from the plane", "such_places_per_nm2": 13.55, "r²SCAN": {"site_without_the_guest": {"neighbours": "2 N at a mean 2.17 Å, 9 Cu at a mean 2.53 Å and 3 Ti at a mean 3.28 Å", "Voronoi_volume_A3": 10.9}, "guest_off_that_site_A": 0.73, "guest_to_neighbours_A": {"N": [2.07, 2.08, 2.21], "Cu": [2.55, 2.63, 2.64, 2.65, 2.68, 2.79, 2.81, 2.87, 2.95]}, "guest_Voronoi_volume_A3": 11.4, "largest_move_of_the_host_A": 0.63, "guest_Bader_charge_e": 1.68, "segregation_energy_eV": -2.46}}, {"form": "in place of Cu, 1.0 Å from the plane (the tightest site)", "such_places_per_nm2": 4.52, "r²SCAN": {"site_without_the_guest": {"neighbours": "1 N at a mean 1.90 Å and 9 Cu at a mean 2.50 Å", "Voronoi_volume_A3": 10.6}, "guest_to_neighbours_A": {"N": [1.93], "Cu": [2.58, 2.59, 2.59, 2.59, 2.6, 2.6, 2.61, 2.62, 2.63]}, "guest_Voronoi_volume_A3": 11.9, "largest_move_of_the_host_A": 0.15, "guest_Bader_charge_e": 1.59, "segregation_energy_eV": -0.16}}, {"form": "in place of Cu, 2.9 Å from the plane (the roomiest site)", "such_places_per_nm2": 4.52, "r²SCAN": {"site_without_the_guest": {"neighbours": "12 Cu at a mean 2.53 Å", "Voronoi_volume_A3": 11.5}, "guest_to_neighbours_A": {"Cu": [2.59, 2.6, 2.6, 2.6, 2.61, 2.61, 2.62, 2.62, 2.62, 2.64, 2.64, 2.64]}, "guest_Voronoi_volume_A3": 12.6, "largest_move_of_the_host_A": 0.11, "guest_Bader_charge_e": 1.53, "segregation_energy_eV": 0.01}}], "lowest_form": {"segregation_energy_eV": {"r²SCAN": -2.46, "PBEsol": -2.48, "RPBE": -2.51}, "agreement": "The methods agree on the sign. In r²SCAN, PBEsol and RPBE the interface binds the guest. They span 0.05 eV, or 2% of the largest."}, "cohesion": {"method": "The cell is parted between its two materials by 13 Å of vacuum, with a dipole correction, and relaxed. The change in the work of separation is the guest's energy on the faces less that in its lowest form at the interface (Rice and Wang's measure), so a positive one strengthens it and a negative one embrittles it. This is ideal brittle parting, with no plasticity, and it matters only as far as the guest gathers there. r²SCAN relaxed 3 of the potential's forms on the faces. The two materials stay joined at the cell's second interface.", "lab_check": "This sort missed its lab check, of the sign of a guest's effect on adhesion. With the guest in the lowest form that counted on either face, r²SCAN (in some cases r²SCAN+rVV10) had the right sign in 12 of 13 cases where it lowers a measured adhesion, and in 6 of 11 where it raises one (3 of 11 before we found values on oxides' faces unsound, and stopped counting them). With the guest kept on the wire's face those were 9 of 13 and 9 of 11. Most of the measurements are loose, and a bare face can be far more reactive than a real one.", "with_the_guest_on_the_face_of_the_wire": {"form": "in place of Cu, 0.6 Å beyond the outermost plane of the face of Cu", "r²SCAN": {"site_without_the_guest": {"neighbours": "9 Cu at a mean 2.52 Å"}, "guest_off_that_site_A": 0.55, "guest_to_neighbours_A": {"Cu": [2.65, 2.65, 2.65, 2.65, 2.65, 2.65, 2.92, 2.92, 2.92]}, "largest_move_of_the_host_A": 0.06, "guest_Bader_charge_e": 1.53, "change_in_work_function_eV": -0.5, "segregation_energy_eV": -0.54}, "change_in_work_of_separation_eV_per_guest": {"r²SCAN": 1.91, "PBEsol": 1.95, "RPBE": 2.28}, "at_this_coverage": {"r²SCAN": {"J_m2": 0.46, "percent_of_the_clean_work": 22.3}}, "agreement": "The methods agree on the sign. In r²SCAN, PBEsol and RPBE it raises the work of this parting, which isn't the easiest. They span 0.37 eV, or 16% of the largest."}, "with_the_guest_on_the_face_of_the_other_material": {"form": "added, 1.3 Å beyond the outermost plane of the face of TiN", "r²SCAN": {"guest_to_neighbours_A": {"N": [1.99, 1.99, 1.99]}, "largest_move_of_the_host_A": 0.22, "guest_Bader_charge_e": 1.82, "change_in_work_function_eV": -3.82, "segregation_energy_eV": -4.53}, "change_in_work_of_separation_eV_per_guest": {"r²SCAN": -2.07, "RPBE": -1.1}, "at_this_coverage": {"r²SCAN": {"J_m2": -0.5, "percent_of_the_clean_work": -24.1}}}}, "structure": {"about": "The lowest form at the interface, relaxed in r²SCAN, in Å, from the guest outwards. The interface is normal to z.", "cell": [[7.585, 4.379, 0.0], [-7.585, 4.379, 0.0], [0.0, 0.0, 22.909]], "atoms": "Sc 0.00 0.00 0.00; N 0.69 -1.44 1.32; N 0.69 1.46 1.31; N -1.78 0.01 1.30; Cu -2.50 0.00 -0.53; Cu 1.36 -2.21 -0.43; Cu 1.38 2.21 -0.44; Cu -1.23 2.29 -0.49; Cu -1.24 -2.32 -0.49; Cu 2.74 0.00 -0.49; Cu -1.08 0.76 -2.48; Cu 0.18 -1.47 -2.46; Ti 1.55 0.02 2.48; Cu 1.47 0.73 -2.46; Ti -1.01 -1.47 2.41; Ti -1.02 1.50 2.41; N 3.18 0.01 1.38; N -1.86 -2.90 1.31; N -0.18 0.02 3.69; N -1.85 2.93 1.31; Cu -2.33 -1.45 -2.50; Cu 0.19 2.90 -2.48; Cu 2.69 -1.45 -2.49; Ti 1.52 -2.90 2.38; Ti 1.51 2.93 2.38; Ti -3.51 0.02 2.33; Cu -3.71 -2.18 -0.43; Cu -3.73 2.16 -0.46; Cu -3.61 0.74 -2.50; Cu -2.38 2.94 -2.47; Cu -1.05 -3.68 -2.49; N 2.35 -1.46 3.69; N 2.35 1.49 3.69; Cu -0.98 -0.72 -4.53; N -0.18 -2.91 3.68; N -0.18 2.94 3.68; Cu 0.29 1.46 -4.53; Cu 4.03 0.75 -2.44; N -2.71 -1.44 3.67; N -2.71 1.47 3.67; N -4.38 -1.45 1.31; N -4.38 1.47 1.30; Cu 1.53 -0.72 -4.53; Ti 4.04 -1.45 2.33; Ti 4.04 1.48 2.34; Cu -4.93 -0.01 -0.22; Ti 0.64 -1.44 4.93; Ti 0.65 1.47 4.92; Cu 5.18 -0.02 -0.24; Ti -1.86 0.02 4.91; Cu -2.25 1.48 -4.55; Cu 0.29 -2.92 -4.53; Cu 2.82 1.47 -4.51; Cu -4.86 -1.44 -2.43; Cu -3.51 -0.72 -4.54; Cu -2.24 -2.91 -4.53; Ti 3.18 0.02 4.91; Cu -0.98 3.65 -4.54; Ti -1.88 -2.90 4.90; Ti -1.88 2.94 4.90; N 4.88 0.02 3.68; Cu 4.07 -0.71 -4.53; N 1.48 0.02 6.14; N -5.22 0.02 3.67; N -1.05 -1.44 6.14; N -1.05 1.48 6.14; Cu 0.36 0.01 -6.59; Cu -6.10 0.73 -2.44; Ti -4.40 -1.45 4.89; Ti -4.40 1.48 4.89; Cu -4.78 1.47 -4.54; Cu -2.16 0.01 -6.59; N 1.49 -2.90 6.13; N 1.49 2.94 6.13; Ti 6.58 0.02 2.32; Cu -0.90 -2.18 -6.58; Cu -0.90 2.20 -6.58; N -6.91 0.02 1.37; N -3.58 0.02 6.13; Cu 1.63 2.20 -6.57; Cu 1.63 -2.18 -6.58; Cu 2.89 0.02 -6.58; Cu -7.41 -0.01 -0.49; Ti -0.22 0.02 7.45; N 4.01 -1.44 6.13; N 4.01 1.48 6.13; Cu -6.04 -0.72 -4.51; Cu -3.43 -2.18 -6.58; Cu -3.43 2.20 -6.59; Ti 2.30 -1.45 7.45; Ti 2.30 1.49 7.45; Ti -0.23 -2.89 7.45; Ti -0.23 2.93 7.45; Ti -2.76 -1.44 7.45; Ti -2.76 1.49 7.45; Cu -4.69 0.01 -6.58; Ti -6.94 0.02 4.90; Cu 5.42 0.01 -6.58; N -1.91 0.02 8.40; N 0.62 1.48 8.53; N 0.62 -1.44 8.54; Cu -0.81 0.74 -8.64; Cu 0.45 -1.45 -8.62; Cu 1.71 0.75 -8.64; Ti 4.84 0.02 7.45; N 6.54 0.02 6.13; N 3.15 0.02 8.40; Cu -2.08 -1.45 -8.64; Cu 0.45 2.93 -8.64; Ti -5.27 0.02 7.45; N -1.91 -2.90 8.53; N -1.91 2.94 8.54; Cu 2.97 -1.45 -8.64; Cu -3.35 0.75 -8.64; Cu -2.08 2.93 -8.62; Cu -0.82 -3.63 -8.64; Cu 4.24 0.74 -8.63; N -4.44 1.48 8.53; N -4.44 -1.44 8.54; Cu -7.22 0.01 -6.59; Cu -4.61 -1.45 -8.62; Cu 0.59 0.02 10.14; Cu -0.63 -2.19 10.14; Cu -0.63 2.23 10.14; Cu -1.91 0.02 10.29; Cu -5.87 0.75 -8.63; Cu 1.90 -2.15 10.14; Cu 1.89 2.19 10.14; Cu -0.73 -0.73 -10.67; Cu 3.15 0.02 10.29; Cu -3.16 -2.15 10.14; Cu 0.53 1.47 -10.73; Cu -3.16 2.19 10.14; Cu 1.78 -0.71 -10.69; N -6.97 0.02 8.40; Cu -1.99 1.49 -10.68; Cu 0.54 -2.89 -10.68; Cu -4.46 0.02 10.14; Cu -3.27 -0.71 -10.69; Cu 3.07 1.49 -10.68; Cu -2.00 -2.90 -10.73; Cu -0.74 3.67 -10.69; Cu 4.33 -0.73 -10.67; Cu 5.65 0.02 10.14; Cu -4.52 1.48 -10.72; Cu -5.78 -0.72 -10.67; Cu -6.97 0.02 10.29"}, "notes_on_the_results": {"doubts": ["In its lowest form at the interface the two sides have sheared by 0.5 Å, which one atom couldn't do to a wide interface, so its energy depends on the cell's coverage."]}, "run_times": ["relaxations with the learned potential PET-MAD, which propose the guest's sites, 3 runs (108 to 147 atoms): 133 to 315 s each on 16 vCPUs (AMD EPYC, Intel Xeon).", "r²SCAN relaxation, 9 runs (108 to 147 atoms): 95 to 1,841 s each on 8 vCPUs (AMD EPYC, AMD EPYC 9755, Intel Xeon).", "r²SCAN single point, with a search for lower electronic states, in the DFT code (108 atoms): 36 s on one H200.", "r²SCAN single point, with a search for lower electronic states, in the DFT code, 4 runs (108 to 147 atoms): 644 to 1,264 s each on 16 vCPUs (AMD EPYC, AMD EPYC 9755, Intel Xeon 6975P-C).", "PBEsol stresses of the perfect crystal, for its lattice, in the DFT code (1 atoms): 4 s on 16 vCPUs (AMD EPYC).", "PBEsol single point, with a search for lower electronic states, in the DFT code, 4 runs (108 to 148 atoms): 302 to 1,799 s each on 16 vCPUs (AMD EPYC, Intel Xeon).", "PBEsol single point, with a search for lower electronic states, in the DFT code, 2 runs (108 to 147 atoms): 22 to 31 s each on one H200.", "RPBE stresses of the perfect crystal, for its lattice, in the DFT code (1 atoms): 5 s on 16 vCPUs (AMD EPYC).", "RPBE single point, with a search for lower electronic states, in the DFT code, 4 runs (108 to 148 atoms): 792 to 2,062 s each on 16 vCPUs (AMD EPYC, Intel Xeon).", "RPBE single point, with a search for lower electronic states, in the DFT code, 2 runs (108 to 147 atoms): 29 to 30 s each on one H100.", "r²SCAN single point, with a search for lower electronic states, in the DFT code, 5 runs (147 to 148 atoms): 46 to 67 s each on one H100.", "PBEsol single point, with a search for lower electronic states, in the DFT code, 2 runs (147 atoms): 30 to 39 s each on one H100.", "RPBE single point, with a search for lower electronic states, in the DFT code, 2 runs (147 atoms): 29 to 37 s each on one H200.", "r²SCAN relaxation, 5 runs (147 to 148 atoms): 18 to 32 s each on one H100."]}